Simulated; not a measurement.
{"formula": "Y2RhSi3", "space_group": "P6_3/mmc", "property": "plasma frequency and Fermi velocity", "method": {"name": "r²SCAN", "program": "The DFT code and BoltzTraP2 26.3.1", "known_error": "In our tests on 28 metals, its plasma frequencies missed the measured ones by 13% in the median and were mostly too high, most of all in the magnets Fe and FeSn, at 1.7 and 2.6 times the measured."}, "notes": ["BoltzTraP2 interpolated the bands from 672 irreducible k-points. The sums over the Fermi surface are at 300 K, without spin–orbit coupling. The plasma frequency is Drude's, unscreened. All electrons are taken to have one mean free path λ, which isn't calculated. Correlations that make electrons heavier are left out."], "values": {"plasma_frequency_eV": 2.79, "rms_fermi_velocity_1e5_m_per_s": 4.67, "resistivity_times_mean_free_path_1e-16_ohm_m2": 31.7, "lowest_plasma_frequency_eV": 2.78, "highest_plasma_frequency_eV": 2.81, "resistivity_times_mean_free_path_along_best_axis_1e-16_ohm_m2": 28.0, "resistivity_times_mean_free_path_along_worst_axis_1e-16_ohm_m2": 33.9}, "structure": {"cell": {"a": 8.139, "c": 7.965}, "sites": [["Y", "2b", 0, 0, 0.25], ["Y", "6h", 0.4927, 0.9854, 0.25], ["Rh", "4f", "1/3", "2/3", 0.5282], ["Si", "12k", 0.1672, 0.3344, 0.5001]], "relaxed_in": "r²SCAN", "starting_structure": "a calculated one from the Materials Project"}, "ground_state": {"method": "r²SCAN", "program": "dft", "energy_above_hull_meV_per_atom": 0, "magnetic_order": "none"}, "notes_on_the_results": {"notes": ["The plasma frequency is 2.78 eV in the ab plane and 2.81 along c, with a root mean square of 2.79. On their own k-mesh, these sums have 0.26 states per eV and atom at the Fermi level.", "The resistivity times λ is 33.9 × 10⁻¹⁶ Ω m² in the ab plane and 28.0 along c, with a harmonic mean of 31.7."]}, "run_times": {"this_property": ["r²SCAN single point with band energies, 9 runs (24 atoms, 5×5×5 k-mesh): from 13 s (bands at 28 k-points) to 55 s (bands at 672 k-points) on 16 vCPUs (AMD EPYC), summing to 5.0 min.", "BoltzTraP2, band interpolation and Boltzmann transport, 5 runs (24 atoms, 7 bands): from 3 s (28 irreducible k-points) to 9 s (672 irreducible k-points) on 4 vCPUs (AMD EPYC), summing to 23 s.", "Together these used 81 vCPU-minutes."]}}